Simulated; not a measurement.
{"formula": "Pd9Sn2Sb", "space_group": "P4/mmm", "property": "Mössbauer parameters", "of": {"nucleus": "119Sn"}, "method": {"name": "r²SCAN", "program": "dft", "known_error": "In our tests its isomer shifts missed 27 measured ones by 0.12 mm/s on average, and its splittings were typically a quarter off, and too large for tin(II)."}, "notes": ["The parameters are for atoms at rest. Velocities are for the γ ray of 23.87 keV. The splitting has the sign of eQVzz, for the excited level's tabulated quadrupole moment Q of −132 mb (Stone, IAEA, INDC(NDS)-0833, 2021).", "The isomer shift is against CaSnO₃ or SnO₂, from the density at the nucleus by a straight line that is fitted to the measured shifts of 27 sites. How well it ranks similar crystals hasn't been tested.", "Spin–orbit coupling is left out, which can move the gradients at and beside Sn and Sb. In our tests it moved some heavy elements' by next to nothing, and Bi's in Bi₂Se₃ by over half."], "values": {"sites": {"Sn": {"isomer_shift_mm_per_s": 1.69, "quadrupole_splitting_mm_per_s": null}}}, "structure": {"cell": {"a": 4.009, "c": 12.008}, "sites": [["Pd", "1a", 0, 0, 0], ["Pd", "2e", 0, 0.5, 0.5], ["Pd", "2g", 0, 0, 0.3327], ["Pd", "4i", 0, 0.5, 0.1667], ["Sn", "2h", 0.5, 0.5, 0.3351], ["Sb", "1c", 0.5, 0.5, 0]], "relaxed_in": "r²SCAN", "starting_structure": "a calculated one from the Alexandria database"}, "ground_state": {"method": "r²SCAN", "program": "dft", "energy_above_hull_meV_per_atom": 17, "magnetic_order": "none"}, "notes_on_the_results": {"notes": ["At Sn the calculation gives a quadrupole splitting of 0.00 mm/s, from Vzz = +0.040 along c and η = 0 (a coarser mesh of k-points changes it by 0.01 mm/s), with Vzz in 10²¹ V/m². The mesh changes the quadrupole splitting by more than its size, so it isn't given as a value.", "By Löwdin's projections, Sn's valence shell holds 1.42 s and 2.49 p electrons, of which the p orbital along the axis of Vzz holds 0.83 electrons, and the two across it 0.83 each on average. These counts move charge from anions to cations, so they compare only between sites with like neighbours, and to about 0.03 electron. In our tests an imbalance of under 0.2 electron followed the gradient poorly. In a few test crystals an s electron was worth about +3.6 mm/s of shift, and a p electron −0.4."]}, "run_times": {"this_property": ["r²SCAN single point with electric field gradients (12 atoms, 968 k-points): 13 s on 16 vCPUs (AMD EPYC).", "r²SCAN single point with electric field gradients (12 atoms, 432 k-points): 25 s on 4 vCPUs (AMD EPYC).", "r²SCAN single point (12 atoms, 432 k-points): 34 s on 4 vCPUs (AMD EPYC).", "Together these used 7.4 vCPU-minutes."]}}